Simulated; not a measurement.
{"subject": "AlAs with C on 6.25% of the Al sites (1.4×10²¹ cm⁻³)", "series": ["Dopants on 6.25% of the Al sites of AlAs (1.4×10²¹ cm⁻³)", "C on Al in AlAs"], "host": {"name": "AlAs", "space_group": "F-43m", "conventional_vectors_ang": {"a": [5.679, 0.0, 0.0], "b": [0.0, 0.0, 5.679], "c": [0.0, -5.679, 0.0]}, "about": "Its lattice was relaxed beforehand in our DFT code, with r²SCAN.", "conduction_edge_at": "X", "valence_edge_at": "Γ"}, "cell": {"about": "One neutral dopant in a periodic cell with the undoped lattice, so the dopants form an ordered array, all of them substitutional, with no pairs, clusters or compensating defects. It doesn't show whether so much can be dissolved, or how much of it would be active in a real sample. In particular, one neutral dopant can't form a negative DX centre by taking another's electron.", "formula": "Al15As16C", "nearest_dopants_apart_ang": 9.8, "vectors_ang": [[-5.679, 5.679, 5.679], [5.679, -5.679, 5.679], [5.679, 5.679, -5.679]]}, "structure": {"method": "r²SCAN in VASP 6.6.1 (our patched build), on a k-mesh of 3×3×3, through Γ, with our own optimiser. PBEsol first relaxed 6 starts with no symmetry in a cell of 64 atoms: the dopant on its site, with its neighbours moved out or in, with a bond broken in either of two ways, and shaken. r²SCAN then relaxed the lowest few there, each with the symmetry that it nearly had, and the best once more with no symmetry and a bond stretched. The lowest, and up to three others that might be lower at this concentration, were then relaxed in this cell. A form with less symmetry is taken only if it's lower by about 0.03 eV. In r²SCAN, a dopant whose valence differs from the replaced atom's began with a moment, and unless one is given lost it, or was lower without it. A hybrid's own relaxation, which wasn't run, might trap a carrier that this leaves free.", "site": "Al site, beside 4 As", "point_group": "-43m", "keeps_the_site's_symmetry": true, "dopant's_move_ang": 0.0, "bonds_ang": ["As 2.176", "As 2.176", "As 2.176", "As 2.176"], "the_replaced_atom's_bonds_ang": ["As 2.459", "As 2.459", "As 2.459", "As 2.459"], "atoms_near_the_dopant_ang": ["C 0.000 0.000 0.000", "As 1.256 -1.256 -1.256", "As -1.256 -1.256 1.256", "As -1.256 1.256 -1.256", "As 1.256 1.256 1.256", "Al 0.023 -2.785 2.785", "Al 0.023 2.785 -2.785", "Al -2.785 0.023 2.785", "Al 2.785 2.785 -0.023", "Al 2.785 -0.023 2.785", "Al -2.785 2.785 0.023", "Al -0.024 2.785 2.785", "Al -0.024 -2.785 -2.785", "Al 2.785 0.023 -2.785", "Al 2.785 -2.785 0.023", "Al -2.785 -0.024 -2.785", "Al -2.785 -2.785 -0.024"]}, "lattice_strain": {"method": "r²SCAN in VASP 6.6.1 (our patched build): the doped cell's stress, less the undoped cell's and corrected for the plane waves' cutoff and the forces left on its atoms, over the host's stiffness. This is the strain that would free the cell, to first order, averaged over the dopant's orientations. It includes the free carriers' own effect. The bands below are at the undoped lattice, and the gap's further change is the undoped host's under this strain, in r²SCAN.", "known_error": "Against measured lattices, for 17 dopants in Si, Ge, diamond, GaAs, GaSb and two oxides, the median error in the strain over the dopants' density was 0.25 Å³, or 9%, with every sign right, which passed our check. In those oxides, Nb's in SrTiO₃ was 1% too large, and Sn's in In₂O₃ 37% too small. It has no layered host.", "mean_linear_strain_percent": -0.907, "linear_strain_over_the_dopants'_density_ang3": -6.64, "gap's_further_change_eV": -0.041}, "bands": {"method": "Each method is a self-consistent run in VASP 6.6.1 (our patched build) on the structure above, with a Gaussian smearing of 0.08 eV and no spin–orbit coupling. Our own script unfolds its orbitals by projecting them on the host's Bloch states. A doped cell's band edge is where most of the weight of the host's edge state has gone, so the dopant's own states may lie in the gap beyond it. Where the dopant splits degenerate states, an edge or valley is the mean of those that fold onto one k-point of the cell. Changes are from the same cell with no dopant, and an edge's own shift is against the mean potential at the cores of the host's atoms beyond the dopant's neighbours. A share on an atom is that of the weight within all the atoms' spheres. Carriers count as free where over half of their orbital (or 35%, if that gives a whole number of them) lies on the host's few states nearest the edge, or nearly all on its nearest dozen, and the edge itself holds some. Two filled orbitals that share one such state evenly count as one. The plane waves reach 430 eV, with the PAW files Al_GW, As_GW and C_GW. Levels are from the doped cell's valence edge, and their ranges are over the k-points that were run. The dopant's own are the states with over a quarter of their weight on it, within the energies that were looked at.", "known_error": "Which of a dopant's carriers are bound, and its own levels, weren't checked against measurements, and one dopant in a cell can't be a mixture of charge states. Mo on 6.25% of In₂O₃'s In sites has no free electrons here in HSE06, though measured Mo-doped films have 2 to 5×10²⁰ cm⁻³. In our tests on F in ZnO and Al in Si, a cutoff of 620 eV with finer grids moved the meta-GGAs' change of gap, Fermi level and mass by at most 1%. For Al in 54 atoms of Si, a finer k-mesh moved HSE06's by 3%, 1% and under 1%. The array's shape matters. For 147 dopants in two shapes of cell, scaled to one concentration, r²SCAN's change of gap differed by a median of 0.012 eV (28% of it), and for one in ten by over 0.04 eV, or more than its own size.", "HSE06, a screened hybrid": {"k_mesh": "2×2×2, shifted off Γ", "spin": "It was started with a moment, and the array's moments are all parallel. An edge's level is the two spins' mean.", "outcome": "It gives no free carriers.", "moment_bohr_magnetons": {"cell": 0.86, "in_the_dopant's_sphere": 0.1, "in_its_neighbours'": 0.17}, "undoped_gap_eV": 2.085, "gap_change_eV": -0.06, "conduction_edge": {"shift_eV": -0.012, "weight_kept_percent": 93, "on_the_dopant_percent": 5.9, "minority_spin_over_majority_eV": 0.058}, "valence_edge": {"shift_eV": 0.048, "weight_kept_percent": 95, "on_the_dopant_percent": 1.2, "minority_spin_over_majority_eV": 0.025}, "gap_between_the_cell's_filled_and_empty_bands_at_the_k_points_run_eV": -0.001, "impurity_bands_in_the_gap": [{"spin": "majority", "range_at_its_few_k_points_eV": [1.0, 1.46], "on_the_dopant_percent": 23, "on_its_neighbours_percent": 41, "can_hold_electrons": 1}, {"spin": "minority", "range_at_its_few_k_points_eV": [1.46, 1.94], "on_the_dopant_percent": 23, "on_its_neighbours_percent": 38, "can_hold_electrons": 1}], "energies_looked_at_eV": [-1.0, 4.2], "notes": ["The cell's own gap is negative, as its filled and empty bands overlap.", "Its k-mesh is too coarse to give a wide band's mean level or filling, and may part one such band into several entries."]}, "r²SCAN, a meta-GGA": {"k_mesh": "6×6×6, shifted off Γ", "spin": "It was started with a moment, and the array's moments are all parallel. An edge's level is the two spins' mean.", "outcome": "It gives no free carriers to the host's bands. The Fermi level lies in a partly filled band of the dopant's own making.", "moment_bohr_magnetons": {"cell": 0.7, "in_the_dopant's_sphere": 0.1, "in_its_neighbours'": 0.14}, "undoped_gap_eV": 1.807, "gap_change_eV": -0.073, "conduction_edge": {"shift_eV": -0.029, "weight_kept_percent": 92, "on_the_dopant_percent": 7.4, "minority_spin_over_majority_eV": 0.041}, "valence_edge": {"shift_eV": 0.044, "weight_kept_percent": 95, "on_the_dopant_percent": 1.1, "minority_spin_over_majority_eV": 0.021}, "conduction_band_at_the_level_that_one_electron_for_each_dopant_would_reach": {"slope_over_the_undoped_band's": 0.94, "at_each_pair_of_k_points": [1.11, 0.82], "with_only_the_seven_nearest_put_down_to_the_array": 0.79, "with_the_array's_own_slowing": 0.62, "weight_kept_percent": 64, "on_the_dopant_percent": 17.0, "mostly_in_its_shell": "p", "on_the_replaced_atom_when_undoped_percent": 4.0}, "impurity_bands_in_the_gap": [{"spin": "majority", "mean_eV": 1.18, "range_eV": [0.85, 1.3], "filled_percent": 85, "on_the_dopant_percent": 23, "on_its_neighbours_percent": 42, "can_hold_electrons": 1}, {"spin": "minority", "mean_eV": 1.4, "range_eV": [1.07, 1.52], "filled_percent": 15, "on_the_dopant_percent": 23, "on_its_neighbours_percent": 40, "can_hold_electrons": 1}], "energies_looked_at_eV": [-1.0, 3.9]}, "TASK, a meta-GGA made for band gaps": {"k_mesh": "6×6×6, shifted off Γ", "spin": "It was started with a moment, and the array's moments are all parallel. An edge's level is the two spins' mean.", "outcome": "It gives no free carriers.", "moment_bohr_magnetons": {"cell": 0.93, "in_the_dopant's_sphere": 0.15, "in_its_neighbours'": 0.18}, "undoped_gap_eV": 2.451, "gap_change_eV": -0.115, "conduction_edge": {"shift_eV": -0.047, "weight_kept_percent": 89, "on_the_dopant_percent": 9.3, "split_in_the_majority_spin_between": [{"shift_eV": -0.1, "weight_percent": 89}, {"shift_eV": 1.274, "weight_percent": 9}], "minority_spin_over_majority_eV": 0.107}, "valence_edge": {"shift_eV": 0.068, "weight_kept_percent": 95, "on_the_dopant_percent": 1.1, "minority_spin_over_majority_eV": 0.035}, "gap_between_the_cell's_filled_and_empty_bands_at_the_k_points_run_eV": -0.003, "conduction_band_at_the_level_that_one_electron_for_each_dopant_would_reach": {"slope_over_the_undoped_band's": 0.91, "at_each_pair_of_k_points": [1.09, 0.78], "with_only_the_seven_nearest_put_down_to_the_array": 0.74, "with_the_array's_own_slowing": 0.6, "weight_kept_percent": 61, "on_the_dopant_percent": 21.0, "mostly_in_its_shell": "p", "on_the_replaced_atom_when_undoped_percent": 3.8}, "impurity_bands_in_the_gap": [{"spin": "majority", "mean_eV": 1.42, "range_eV": [1.15, 1.52], "filled_percent": 96, "on_the_dopant_percent": 25, "on_its_neighbours_percent": 45, "can_hold_electrons": 1}, {"spin": "minority", "mean_eV": 1.78, "range_eV": [1.52, 1.88], "filled_percent": 4, "on_the_dopant_percent": 25, "on_its_neighbours_percent": 44, "can_hold_electrons": 1}], "dopant's_own_levels": [{"shell": "p", "lies": "in the conduction band", "spin": "majority", "mean_eV": 3.02, "range_eV": [2.7, 3.23], "filled_percent": 0, "on_the_dopant_percent": 29}], "energies_looked_at_eV": [-1.0, 4.7], "notes": ["The cell's own gap is negative, as its filled and empty bands overlap."]}, "LAK, a meta-GGA made for gaps and bonding": {"k_mesh": "6×6×6, shifted off Γ", "spin": "It was started with a moment, and the array's moments are all parallel. An edge's level is the two spins' mean.", "outcome": "It gives no free carriers.", "moment_bohr_magnetons": {"cell": 0.93, "in_the_dopant's_sphere": 0.12, "in_its_neighbours'": 0.19}, "undoped_gap_eV": 2.167, "gap_change_eV": -0.085, "conduction_edge": {"shift_eV": -0.038, "weight_kept_percent": 90, "on_the_dopant_percent": 8.0, "split_in_the_majority_spin_between": [{"shift_eV": -0.073, "weight_percent": 90}, {"shift_eV": 1.215, "weight_percent": 8}], "minority_spin_over_majority_eV": 0.07}, "valence_edge": {"shift_eV": 0.047, "weight_kept_percent": 95, "on_the_dopant_percent": 1.2, "minority_spin_over_majority_eV": 0.032}, "gap_between_the_cell's_filled_and_empty_bands_at_the_k_points_run_eV": -0.007, "conduction_band_at_the_level_that_one_electron_for_each_dopant_would_reach": {"slope_over_the_undoped_band's": 0.95, "at_each_pair_of_k_points": [1.15, 0.81], "with_only_the_seven_nearest_put_down_to_the_array": 0.77, "with_the_array's_own_slowing": 0.6, "weight_kept_percent": 63, "on_the_dopant_percent": 17.0, "mostly_in_its_shell": "p", "on_the_replaced_atom_when_undoped_percent": 4.0}, "impurity_bands_in_the_gap": [{"spin": "majority", "mean_eV": 1.33, "range_eV": [1.03, 1.43], "filled_percent": 96, "on_the_dopant_percent": 23, "on_its_neighbours_percent": 43, "can_hold_electrons": 1}, {"spin": "minority", "mean_eV": 1.72, "range_eV": [1.43, 1.83], "filled_percent": 4, "on_the_dopant_percent": 23, "on_its_neighbours_percent": 41, "can_hold_electrons": 1}], "energies_looked_at_eV": [-1.0, 4.2], "notes": ["The cell's own gap is negative, as its filled and empty bands overlap."]}, "agreement": "The methods agree on the number of free carriers. At the undoped lattice the gap narrows in HSE06, r²SCAN, TASK and LAK."}, "run_times": ["PBEsol relaxation of a doped cell in VASP, 6 runs (64 atoms): 303 to 525 s each on 8 vCPUs (Intel Xeon).", "r²SCAN relaxation of a doped cell in VASP, 2 runs (64 atoms): 324 to 2,017 s each on 32 vCPUs (AMD EPYC, Intel Xeon).", "r²SCAN relaxation of a doped cell in VASP (32 atoms): 453 s on 8 vCPUs (Intel Xeon).", "r²SCAN stress of the doped cell in VASP (32 atoms): 632 s on 16 vCPUs (Intel Xeon).", "r²SCAN stress of the undoped cell in VASP (32 atoms): 209 s on 16 vCPUs (AMD EPYC).", "r²SCAN bands of the doped cell in VASP (32 atoms): 691 s on 16 vCPUs (Intel Xeon).", "r²SCAN bands of the undoped cell in VASP (32 atoms): 275 s on 16 vCPUs (Intel Xeon).", "TASK bands of the doped cell in VASP (32 atoms): 545 s on 16 vCPUs (AMD EPYC).", "TASK bands of the undoped cell in VASP (32 atoms): 276 s on 16 vCPUs (AMD EPYC).", "LAK bands of the doped cell in VASP (32 atoms): 689 s on 16 vCPUs (Intel Xeon).", "LAK bands of the undoped cell in VASP (32 atoms): 246 s on 16 vCPUs (AMD EPYC).", "HSE06 bands of the doped cell in VASP (32 atoms): 648 s on 32 vCPUs (AMD EPYC).", "HSE06 bands of the undoped cell in VASP (32 atoms): 318 s on 32 vCPUs (Intel Xeon)."]}